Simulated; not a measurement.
{"series": "Knocking H, kicked with any ligands of its own, off bare Si(100), with buckled dimers (p(2×2)), along the normal, after a modification (2 in the cell, or 1.7 per nm²)", "what_changes": "the modifier, and with it the site", "about": "These values are gathered from the members' own records, and the series may have further members that aren't given here. A pair of members is compared in the methods that have both. The methods disagree on it if two put it in opposite orders, each by more than any stated margin, and it's otherwise too close to tell if one is within that margin. Signs are counted likewise. A percentage is null where the mean size is within the margin. Agreement between methods doesn't show that they're right.", "quantities": [{"quantity": "the least kick that takes it off, in eV", "methods_and_checks": ["Molecular dynamics in r²SCAN in VASP, on few k-points, with each threshold found to within 3%. Where surfaces are compared, each has one site, chosen for its few bonds to the host, and beside a foreign atom if any is. It needn't be the easiest site. A group's atoms all get the same velocity, and the threshold for a recoil of just one of them could be quite different. A sample was searched again in other functionals. Three thresholds in r²SCAN were checked against electron-beam damage. A threshold's largest part is the energy to free an atom, which was checked by 24 elements' cohesive energies, without zero-point or spin–orbit terms. In r²SCAN those are a mean of 0.36 eV (6%) off, and the differences between elements 0.51 eV (25%), of which 94% have the right sign. The three thresholds meet the marks that were set beforehand, but those differences miss theirs, of 20%, so a comparison between elemental solids is rough."], "members": [{"member": "added H: H from atom 72, with 1 bond to Si", "r²SCAN": 3.59, "PBEsol": 3.59, "RPBE": 3.4}, {"member": "added HBr: H from atom 72, with 1 bond to Si", "r²SCAN": 3.6}, {"member": "added HCl: H from atom 73, with 1 bond to Si", "r²SCAN": 3.61}, {"member": "added HF: H from atom 72, with 1 bond to Si", "r²SCAN": 3.58, "PBEsol": 3.58, "RPBE": 3.39}], "agreement": {"margin": 0.3, "all methods": {"on_each_member's_sign": {"agree": 2, "disagree": 0}, "on_each_pair's_order": {"agree": 0, "disagree": 0, "too_close_to_tell": 1}}, "PBEsol against r²SCAN": {"on_each_member's_sign": {"agree": 2, "disagree": 0}, "on_each_pair's_order": {"agree": 0, "disagree": 0, "too_close_to_tell": 1}, "mean_difference": 0.0, "mean_absolute_difference_as_percent_of_the_mean_size": 0.0, "mean_absolute_difference_in_changes_between_members_as_percent_of_their_mean_size": null}, "RPBE against r²SCAN": {"on_each_member's_sign": {"agree": 2, "disagree": 0}, "on_each_pair's_order": {"agree": 0, "disagree": 0, "too_close_to_tell": 1}, "mean_difference": -0.19, "mean_absolute_difference_as_percent_of_the_mean_size": 5.3, "mean_absolute_difference_in_changes_between_members_as_percent_of_their_mean_size": null}}}, {"quantity": "the frozen removal energy, in eV", "methods_and_checks": ["In VASP, on few k-points. The energy to take the kicked atoms far away with every atom frozen, theirs and the slab's, as single points on the r²SCAN structure. The slab and the free atoms are each neutral, and each the lowest that a few starting spins led to. The other methods start from r²SCAN's electronic states, and only rVV10 has long-range dispersion. Nothing relaxes, so it's more than a desorption energy. It can't be measured."], "members": [{"member": "added H: H from atom 72, with 1 bond to Si", "r²SCAN": 3.49, "r²SCAN+rVV10": 3.5, "PBEsol": 3.47, "RPBE": 3.33, "HSE06": 3.48}, {"member": "added HBr: H from atom 72, with 1 bond to Si", "r²SCAN": 3.5, "r²SCAN+rVV10": 3.51, "PBEsol": 3.49, "RPBE": 3.34, "HSE06": 3.49}, {"member": "added HCl: H from atom 73, with 1 bond to Si", "r²SCAN": 3.5, "r²SCAN+rVV10": 3.52, "PBEsol": 3.5, "RPBE": 3.34, "HSE06": 3.49}, {"member": "added HF: H from atom 72, with 1 bond to Si", "r²SCAN": 3.48, "r²SCAN+rVV10": 3.5, "PBEsol": 3.47, "RPBE": 3.32, "HSE06": 3.47}], "agreement": {"margin": 0.1, "all methods": {"on_each_member's_sign": {"agree": 4, "disagree": 0}, "on_each_pair's_order": {"agree": 0, "disagree": 0, "too_close_to_tell": 6}}, "r²SCAN+rVV10 against r²SCAN": {"on_each_member's_sign": {"agree": 4, "disagree": 0}, "on_each_pair's_order": {"agree": 0, "disagree": 0, "too_close_to_tell": 6}, "mean_difference": 0.015, "mean_absolute_difference_as_percent_of_the_mean_size": 0.4, "mean_absolute_difference_in_changes_between_members_as_percent_of_their_mean_size": null}, "PBEsol against r²SCAN": {"on_each_member's_sign": {"agree": 4, "disagree": 0}, "on_each_pair's_order": {"agree": 0, "disagree": 0, "too_close_to_tell": 6}, "mean_difference": -0.01, "mean_absolute_difference_as_percent_of_the_mean_size": 0.3, "mean_absolute_difference_in_changes_between_members_as_percent_of_their_mean_size": null}, "RPBE against r²SCAN": {"on_each_member's_sign": {"agree": 4, "disagree": 0}, "on_each_pair's_order": {"agree": 0, "disagree": 0, "too_close_to_tell": 6}, "mean_difference": -0.16, "mean_absolute_difference_as_percent_of_the_mean_size": 4.6, "mean_absolute_difference_in_changes_between_members_as_percent_of_their_mean_size": null}, "HSE06 against r²SCAN": {"on_each_member's_sign": {"agree": 4, "disagree": 0}, "on_each_pair's_order": {"agree": 0, "disagree": 0, "too_close_to_tell": 6}, "mean_difference": -0.01, "mean_absolute_difference_as_percent_of_the_mean_size": 0.3, "mean_absolute_difference_in_changes_between_members_as_percent_of_their_mean_size": null}}}]}